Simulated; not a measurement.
{"formula": "Mg2HgSe3", "space_group": "Cc", "property": "surface energy and band edges", "of": {"face": "(1 1 0)", "terminations": ["Hg, with Se at 0.25 Å and Mg at 1.00 Å beneath it as cut", "Se, with Hg at 0.25 Å, Se at 1.06 Å and Mg at 1.24 Å beneath it as cut"]}, "method": {"name": "r²SCAN+rVV10 on a slab", "program": "dft"}, "notes": ["The cut breaks 5.6 Hg–Se (2.66 to 2.67 Å) and 3.8 Mg–Se (2.56 Å) bonds per nm², for the two new faces together.", "The slab's two sides differ, so its energy and stress are their means, and any pair of numbers is in the order of the terminations.", "The slab is bare and stoichiometric. A learned potential (PET-OMat) chose its cut.", "The values leave out spin–orbit coupling.", "The remaining notes are on the crystal's structure and ground state.", "The gap in r²SCAN+rVV10 is typically 20 to 30% too narrow, by our tests."], "caution": "Some of these results are doubtful; see the notes after them.", "values": {"mean_surface_energy_J_per_m2": null, "ionisation_energy_eV": null, "electron_affinity_eV": null}, "structure": {"cell": {"a": 7.337, "b": 12.709, "c": 7.361, "beta": 109.6}, "sites": [["Mg", "4a", 0, 0.0821, 0], ["Mg", "4a", 0.0043, 0.2491, 0.5003], ["Hg", "4a", 0.0036, 0.4137, -0.0001], ["Se", "4a", 0.3707, 0.0876, 0.116], ["Se", "4a", 0.3745, 0.2571, 0.6309], ["Se", "4a", 0.3896, 0.4161, 0.1309]], "relaxed_in": "r²SCAN+rVV10", "starting_structure": "a calculated one from the Alexandria database", "slab": {"atoms": 36, "thickness_A": 18.2, "surface_cell": {"a": 7.34, "b": 7.36, "gamma": 80.3}}}, "ground_state": {"method": "r²SCAN+rVV10", "program": "dft", "energy_above_hull_meV_per_atom": 33, "magnetic_order": "none"}, "notes_on_the_results": {"notes": ["As cut, the slab has an electric field inside, from a polar cut or from charge that passes between its sides, and it wasn't relaxed. Another termination of this face needn't have one. Such a field tilts a slab's levels, and makes its energy depend on its thickness. So its figures are unreliable, and none is given as a value."], "on_the_method": {"known_error": "None applies, since it gives no value."}}, "run_times": {"this_property": ["The learned potential PET-OMat, first guess at the structure, which DFT may not use (12 atoms): 9 s on 4 vCPUs (Intel Xeon).", "The learned potential PET-OMat, screening and relaxations of candidate slabs, 4 runs (at most 128 atoms): from 62 s (1 face) to 3.6 min (15 faces) on 16 vCPUs, summing to 6.8 min.", "r²SCAN+rVV10 relaxation in a fixed cell (24 atoms, 9 k-points, cell with vacuum, 5 steps): 5.2 min on 4 vCPUs (AMD EPYC 7R43).", "r²SCAN+rVV10 relaxation in a fixed cell, 5 runs (cell with vacuum): from 38 s (36 atoms, 9 k-points, 5 steps) to 1.7 min (96 atoms, 3 k-points, 4 steps) on 16 vCPUs (AMD EPYC), summing to 5.7 min.", "r²SCAN+rVV10 single point, 8 runs: from 13 s (12 atoms, 36 k-points) to 3.0 min (24 atoms, 9 k-points, cell with vacuum) on 4 vCPUs, summing to 7.7 min.", "r²SCAN+rVV10 single point, 12 runs: from 26 s (60 atoms, 2 k-points, cell with vacuum) to 4.3 min (36 atoms, 64 k-points, cell with vacuum) on 16 vCPUs (AMD EPYC), summing to 17 min.", "r²SCAN+rVV10 single point with band energies, 3 runs (cell with vacuum): from 59 s (36 atoms, 9 k-points, bands at 20 k-points) to 4.3 min (96 atoms, 4 k-points, bands at 12 k-points) on 16 vCPUs (AMD EPYC), summing to 9.0 min.", "r²SCAN+rVV10 single point with band energies (12 atoms, 3×3×3 k-mesh, bands at 1 k-point): 14 s on 4 vCPUs (AMD EPYC).", "HSE06 single point with band energies (12 atoms, 3×3×3 k-mesh, bands at 2 k-points): 37 s on 16 vCPUs (AMD EPYC).", "HSE06 single point, 3 runs (cell with vacuum): from 4.8 min (60 atoms, 1 k-point) to 53 min (60 atoms, 2 k-points) on 16 vCPUs (AMD EPYC), summing to 63 min.", "Together these used 28 vCPU-hours.", "These runs were for 5 cuts of its faces together."]}}